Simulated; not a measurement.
{"formula": "Y5Ir4Pd", "space_group": "P4/mmm", "property": "plasma frequency and Fermi velocity", "method": {"name": "r²SCAN", "program": "The DFT code and BoltzTraP2 26.3.1", "known_error": "In our tests on 28 metals, its plasma frequencies missed the measured ones by 13% in the median and were mostly too high, most of all in the magnets Fe and FeSn, at 1.7 and 2.6 times the measured."}, "notes": ["BoltzTraP2 interpolated the bands from 1680 irreducible k-points. The sums over the Fermi surface are at 300 K, without spin–orbit coupling. The plasma frequency is Drude's, unscreened. All electrons are taken to have one mean free path λ, which isn't calculated. Correlations that make electrons heavier are left out.", "These are the figures of the magnetic order that is given, and can change much with that order."], "caution": "The crystal's structure or ground state is in some doubt; see the notes after the results.", "structure": {"cell": {"a": 3.379, "c": 17.708}, "sites": [["Y", "1a", 0, 0, 0], ["Y", "2g", 0, 0, 0.1975], ["Y", "2g", 0, 0, 0.394], ["Ir", "2h", 0.5, 0.5, 0.099], ["Ir", "2h", 0.5, 0.5, 0.2984], ["Pd", "1d", 0.5, 0.5, 0.5]], "relaxed_in": "r²SCAN", "starting_structure": "a calculated one from the Alexandria database"}, "values": {"plasma_frequency_eV": 4.18, "rms_fermi_velocity_1e5_m_per_s": 6.2, "resistivity_times_mean_free_path_1e-16_ohm_m2": 19.5, "lowest_plasma_frequency_eV": 3.55, "highest_plasma_frequency_eV": 5.2, "resistivity_times_mean_free_path_along_best_axis_1e-16_ohm_m2": 14.2, "resistivity_times_mean_free_path_along_worst_axis_1e-16_ohm_m2": 24.0, "spin_polarisation_of_current_percent": 3}, "ground_state": {"method": "r²SCAN", "program": "dft", "energy_above_hull_meV_per_atom": 6, "magnetic_order": "ferromagnetic", "kind_of_order_is_decided_in_this_method": false}, "notes_on_the_results": {"notes": ["The plasma frequency is 3.55 eV in the ab plane and 5.20 along c, with a root mean square of 4.18.", "The resistivity times λ is 24.0 × 10⁻¹⁶ Ω m² in the ab plane and 14.2 along c, with a harmonic mean of 19.5.", "The mean plasma frequency is 3.00 eV for the majority spin and 2.91 eV for the minority spin, which add in squares. In these sums the two spins have 0.20 and 0.15 states per eV and atom, with root-mean-square velocities of 5.92 and 6.54 × 10⁵ m/s. With one relaxation time, the current's spin polarisation is 3%, in favour of the majority spin.", "The remaining notes are on the crystal's structure and ground state.", "The magnetic order is undecided, since the lowest states are too close to rank with confidence. DFT often gives a metal weak moments that the real one lacks, so this one's may not be real.", "Spin–orbit coupling takes the ground state's largest spin moment from 0.22 to 0.15 μB."]}, "run_times": {"this_property": ["r²SCAN single point with band energies, 12 runs (10 atoms, 484 k-points, spin-polarised): from 22 s (bands at 338 k-points) to 85 s (bands at 560 k-points) on 16 vCPUs, summing to 9.8 min.", "BoltzTraP2, band interpolation and Boltzmann transport, 5 runs (10 atoms): from 20 s (22 bands, 275 irreducible k-points) to 37 s (24 bands, 1,680 irreducible k-points) on 4 vCPUs (Intel Xeon), summing to 2.1 min.", "Together these used 2.8 vCPU-hours."]}}